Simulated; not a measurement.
{"formula": "MnCoB", "space_group": "Pmma", "property": "plasma frequency and Fermi velocity", "method": {"name": "r²SCAN", "program": "The DFT code and BoltzTraP2 26.3.1", "known_error": "In our tests on 28 metals, its plasma frequencies missed the measured ones by 13% in the median and were mostly too high, most of all in the magnets Fe and FeSn, at 1.7 and 2.6 times the measured."}, "notes": ["BoltzTraP2 interpolated the bands from 1405 irreducible k-points. The sums over the Fermi surface are at 300 K, without spin–orbit coupling. The plasma frequency is Drude's, unscreened. All electrons are taken to have one mean free path λ, which isn't calculated. Correlations that make electrons heavier are left out.", "These are the figures of the magnetic order that is given, and can change much with that order.", "The remaining notes are on the crystal's structure and ground state.", "r²SCAN can give a metal moments that are too large, or that the real one lacks, and can choose the wrong order."], "values": {"plasma_frequency_eV": 3.3, "rms_fermi_velocity_1e5_m_per_s": 3.42, "resistivity_times_mean_free_path_1e-16_ohm_m2": 16.4, "lowest_plasma_frequency_eV": 2.89, "highest_plasma_frequency_eV": 3.97, "resistivity_times_mean_free_path_along_best_axis_1e-16_ohm_m2": 11.0, "resistivity_times_mean_free_path_along_worst_axis_1e-16_ohm_m2": 21.9, "spin_polarisation_of_current_percent": 57}, "structure": {"cell": {"a": 9.985, "b": 2.904, "c": 5.754}, "sites": [["Mn", "2e", 0.25, 0, 0.1522], ["Mn", "4i", 0.047, 0, 0.7706], ["Co", "2f", 0.25, 0.5, 0.8062], ["Co", "4j", 0.1226, 0.5, 0.4281], ["B", "2e", 0.25, 0, 0.5525], ["B", "4j", 0.0865, 0.5, 0.0546]], "relaxed_in": "r²SCAN", "starting_structure": "a calculated one from the Alexandria database"}, "ground_state": {"method": "r²SCAN", "program": "dft", "energy_above_hull_meV_per_atom": 0, "magnetic_order": "ferromagnetic"}, "notes_on_the_results": {"notes": ["The plasma frequency is 3.97 eV along b, 2.94 along a and 2.89 along c, with a root mean square of 3.30.", "The resistivity times λ is 11.0 × 10⁻¹⁶ Ω m² along b, 21.6 along c and 21.9 along a, with a harmonic mean of 16.4.", "The mean plasma frequency is 2.92 eV for the majority spin and 1.54 eV for the minority spin, which add in squares. In these sums the two spins have 0.23 and 0.11 states per eV and atom, with root-mean-square velocities of 3.66 and 2.82 × 10⁵ m/s. With one relaxation time, the current's spin polarisation is 57%, in favour of the majority spin."]}, "run_times": {"this_property": ["r²SCAN single point with band energies, 12 runs (18 atoms, 546 k-points, spin-polarised): from 32 s (bands at 92 k-points) to 49 s (bands at 320 k-points) on 16 vCPUs (AMD EPYC), summing to 8.3 min.", "BoltzTraP2, band interpolation and Boltzmann transport, 4 runs (18 atoms): from 6 s (15 bands, 92 irreducible k-points) to 16 s (16 bands, 1,405 irreducible k-points) on 4 vCPUs (AMD EPYC), summing to 35 s.", "Together these used 2.3 vCPU-hours."]}}